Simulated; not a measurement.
{"formula": "NaAs", "space_group": "P2_12_12_1", "property": "band gap", "method": {"name": "HSE06, without phonons or spin–orbit coupling, but for the values that name the coupling", "program": "dft", "known_error": "In our tests on 150 semiconductors to which it gave 1 to 4 eV, HSE06 missed the measured gap by 0.3 eV on average, and was up to about 1 eV too narrow in ionic ones."}, "notes": ["HSE06's band edges were sought on its k-mesh, at points where the ground state's bands lie at or near their edges, and where its own levels pointed to a narrower gap. So a place that symmetry doesn't fix is usually taken from those bands, and is only rough.", "Coordinates of k are in the reciprocal axes of the conventional cell."], "values": {"band_gap_eV": 1.14, "gap_type": "indirect", "valence_top_at": "near k = (0, 0.2, 0)", "conduction_bottom_at": "Γ", "least_direct_gap_eV": 1.21, "least_direct_gap_at": "Γ", "band_gap_with_spin_orbit_eV": 1.13}, "structure": {"cell": {"a": 5.906, "b": 6.24, "c": 10.468}, "sites": [["Na", "4a", 0.1133, 0.1003, 0.4225], ["Na", "4a", 0.1534, 0.3386, 0.7937], ["As", "4a", 0.1153, 0.5379, 0.5392], ["As", "4a", 0.1536, 0.1699, 0.1268]], "relaxed_in": "r²SCAN", "starting_structure": "a calculated one from the Materials Project"}, "ground_state": {"method": "r²SCAN", "program": "dft", "energy_above_hull_meV_per_atom": 0, "band_gap_eV": 0.87, "magnetic_order": "none"}, "notes_on_the_results": {"notes": ["At their nearest, the two edges' k-points lie 0.20 Å⁻¹ apart.", "The gap with spin–orbit coupling is HSE06's, less the 0.01 eV that the coupling takes from the gap in r²SCAN on this structure."]}, "run_times": {"this_property": ["HSE06 single point with band energies (16 atoms, 75 k-points, bands at 4 k-points): 36 s on 32 vCPUs (AMD EPYC).", "r²SCAN+SOC single point with band energies (16 atoms, 48 k-points, with a search for the band edges over many further k-points): 95 s on 16 vCPUs (AMD EPYC).", "Together these used 45 vCPU-minutes.", "Of these, the runs added for a study of the band edges with spin–orbit coupling (methods run: r²SCAN+SOC) used 25 vCPU-minutes.", "A calculation may also rest on runs that weren't added for it."]}}